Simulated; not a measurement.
{"formula": "Ba8AgBi5", "space_group": "I-4", "property": "refractive index and optical absorption", "method": {"name": "r²SCAN+rVV10 by independent particles, moved to HSE06's gap, without excitons, local fields, phonons or spin–orbit coupling", "program": "dft", "known_error": "In our tests on 54 crystals with direct gaps over 1.2 eV, it missed the refractive index measured below the gap by 3% on average, while Abbe numbers were about a quarter too high, and absorption near the edge was often only half the measured."}, "notes": ["If p, d or f levels of Bi form a band edge, spin–orbit coupling mixes them, which can brighten a weak or forbidden transition, though not one that parity forbids.", "The onsets share the error of HSE06's gap. In our tests on 56 compounds of Tl, Pb or Bi, HSE06 without spin–orbit coupling missed the measured gap by 0.5 eV on average, and was usually too wide.", "Coordinates of k are in the reciprocal axes of the conventional cell.", "The remaining notes are on the crystal's structure and ground state.", "The ground state's two gaps alone don't show whether spin–orbit coupling has inverted the bands.", "With spin–orbit coupling a gap in r²SCAN+rVV10 is usually too narrow, unless the bands are inverted, so it needn't be nearer the real one than the gap without."], "caution": "Some of these results are doubtful; see the notes after them.", "values": {"refractive_index_at_long_wavelengths": 3.39, "electronic_permittivity": 11.5, "refractive_index_at_589_nm": 4.21, "refractive_index_at_589_nm_by_polarisation": {"across c": 4.28, "along c": 4.07}, "birefringence_at_long_wavelengths": 0.212, "birefringence_at_589_nm": 0.219, "abbe_number": null, "onset_of_direct_absorption_at_1_per_μm_eV": 1.23, "onset_above_band_gap_eV": 0.1, "onset_of_direct_absorption_at_10_per_μm_eV": 1.45, "direct_absorption_at_589_nm_per_μm": 33, "efficiency_of_an_ideal_solar_cell_0.5_μm_thick_by_direct_absorption_percent": 29.5}, "structure": {"cell": {"a": 10.583, "c": 10.557}, "sites": [["Ba", "8g", 0.0741, 0.1823, 0.312], ["Ba", "8g", 0.0751, 0.3301, 0.9492], ["Ag", "2a", 0, 0, 0], ["Bi", "2c", 0, 0.5, 0.25], ["Bi", "8g", 0.1294, 0.2515, 0.6296]], "relaxed_in": "r²SCAN+rVV10", "starting_structure": "a calculated one from the Alexandria database"}, "ground_state": {"method": "r²SCAN+rVV10", "program": "dft", "energy_above_hull_meV_per_atom": 1, "magnetic_order": "none"}, "notes_on_the_results": {"notes": ["Every transition is moved up by 0.24 eV, which makes the least direct gap 1.23 eV, as in HSE06. The band gap in HSE06 is 1.12 eV, and without phonons nothing is absorbed between the two.", "The transition across r²SCAN+rVV10's least direct gap, at a point near k = (0.37, 0.26, 0.49), is weak: its Kane energy 2|p|²/m is 0.52 eV, as a mean over polarisations (0.03 across c and 1.5 along c). The first transition at that point whose mean Kane energy is 1 eV or more lies 1.11 eV higher.", "The polarisations' onsets lie close together: their spread, from where one reaches 1 per μm to where all do, is 0.03 eV.", "Up to 8 eV, the mean ε₂, smoothed by 0.1 eV, has peaks of 15 at 2.3 eV and 9.8 at 4.1 eV.", "Light of 589 nm lies above the direct gap, so the index there is the real part of a complex one, which we haven't tested and which can change fast with the wavelength. The mean index doesn't rise from 656 nm to 486, where it is 3.60 and 2.81, so it has no Abbe number.", "Sunlight (AM1.5G) offers 43.6 mA/cm² above the band gap of 1.12 eV, of which a film 500 nm thick on a mirror, with no reflection at its front, absorbs 38.6 by direct transitions. With only the radiative loss of a perfect absorber with that gap, a film's efficiency would be 29.5%.", "Spin–orbit coupling, which is left out, narrows the least direct gap by 0.38 eV, and may move the onsets by as much. A solar cell's efficiency could be far from this one.", "The remaining notes are on the crystal's structure and ground state.", "At its size, the gap in r²SCAN+rVV10 is typically 20 to 40% too narrow, by our tests, and can be under half the real one."]}, "run_times": {"this_property": ["HSE06 single point with band energies (14 atoms, 3×3×3 k-mesh, bands at 7 k-points): 1.9 min on 16 vCPUs (Intel Xeon).", "r²SCAN+rVV10 single point with independent-particle optics (14 atoms, 4×4×4 k-mesh, 225 bands, k·p interpolation between the k-points): 2.9 min on 4 vCPUs (AMD EPYC).", "r²SCAN+rVV10 single point with independent-particle optics (14 atoms, 4×4×4 k-mesh, 1 k-point for the optics, 66 empty bands): 1.8 min on 4 vCPUs (AMD EPYC).", "Together these used 50 vCPU-minutes."]}}